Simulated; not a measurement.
{"material": "amorphous Ta₆₇Zn₃₃ oxide", "family": "optical oxide films and glasses", "design": {"base": "Ta", "second": "Zn", "second_percent": 33, "third": null, "third_percent": 0, "fourth": null, "fourth_percent": 0}, "nominal_atomic_percent": {"O": 66.72, "Ta": 22.3, "Zn": 10.98}, "method": "One cell of this glass, which learned potentials quenched from the melt and DFT then relaxed. One cell's values scatter about the glass's. Springs kept the hot anions from pairing. So fast a quench leaves more disorder than a real glass has, and the composition may really crystallise or unmix. VASP then calculated the cells in r²SCAN+rVV10 at one k-point, without spin. A cell counts as relaxed if no force is over 0.15 eV/Å. A learned potential proposes how the ions follow a strain or a field, and directions in which it slides are pinned. That can leave one cell's modulus a fifth too high. The moduli are Voigt's averages, an upper bound. Neighbours are counted within 1.32 times the cation's usual distance to its three nearest anions, and their means are over the cations. The mean bond length averages each kind of bond's median. The formation energy is from the elements' crystals and molecules, whose runs had their own cutoff and k-meshes, with no correction. The electrons' responses are plain r²SCAN's. The spectrum is of independent electrons on a finer mesh, with the empty bands raised by HSE06's shift. Tauc's line is fitted where α is 30,000 to 200,000 per cm, and no gap is given where it ends well below the cells' lowest transitions. The index is at 633 nm, from ε∞ in a finite field, with that spectrum's dispersion.", "check_against_measurements": {"summary": "Against measurements on dense films and bulk glasses of oxides and oxynitrides, this method's mean error, and its root-mean-square error in a change, were: density 1% low and 5% (45 cases); Young's modulus 18% low and 21% (29 cases); index 1% high and 3% (34 cases); dielectric constant κ 3% low and 37% (76 cases); Tauc gap 13% low and 23% (31 cases, and 1 with no value). Over amorphous materials of all sorts, they were 1% high and 2% for 50 bond lengths, and 1% high and 13% for 53 coordination numbers. No formation energy or thermal conductivity was compared.", "properties": {"density": {"bar": "met", "least_change_taken_as_resolved": "12%"}, "Young's modulus": {"bar": "missed, with an error in a change of 21% (23% among films), against a bar of 11% and 64% for predicting no change", "least_change_taken_as_resolved": "26%"}, "refractive index": {"bar": "missed, with an error in a change of 4.1% among films, against a bar of 3.5% and 19% for predicting no change", "least_change_taken_as_resolved": "7%"}, "dielectric constant κ": {"bar": "missed, with an error in a change of 37% (45% among films), against a bar of 15% and 90% for predicting no change", "least_change_taken_as_resolved": "57%"}, "Tauc gap": {"bar": "missed, with an error in a change of 23%, against a bar of 9% and 39% for predicting no change", "least_change_taken_as_resolved": "26%"}, "mean bond length": {"bar": "missed, with an error in a change of 2.7% among films, against a bar of 2% and 22% for predicting no change", "least_change_taken_as_resolved": "4%"}, "mean coordination number": {"bar": "missed, with an error in a change of 13% (15% among films), against a bar of 10% and 69% for predicting no change", "least_change_taken_as_resolved": "17%"}}}, "atoms_in_the_cell": {"O": 65, "Ta": 22, "Zn": 10}, "density_g_per_cm3": 7.554, "youngs_modulus_gpa": 113.064, "mean_coordination": 5.375, "mean_bond_length_angstrom": 1.968, "formation_energy_ev_per_atom": -2.735, "bulk_modulus_gpa": 94.713, "shear_modulus_gpa": 43.451, "failures": [], "structure_from_the_learned_potential": {"cubic_cell_side_angstrom": 10.828, "positions_angstrom": {"O": [[6.144, 2.389, 4.048], [10.708, 1.375, 6.406], [3.815, 9.943, 9.267], [9.866, 10.018, 3.519], [2.356, 5.746, 1.954], [6.951, 10.732, 3.879], [0.42, 1.418, 9.155], [3.782, 9.14, 5.477], [9.868, 9.755, 7.828], [0.571, 3.541, 3.233], [8.487, 7.604, 9.112], [3.182, 4.213, 10.248], [6.995, 9.577, 7.975], [9.8, 5.325, 2.219], [10.33, 6.263, 10.567], [10.551, 4.235, 5.75], [9.719, 1.67, 1.132], [2.096, 5.927, 6.297], [4.489, 3.939, 8.027], [2.626, 8.229, 7.46], [5.104, 3.133, 0.601], [8.716, 2.225, 8.544], [4.528, 0.402, 1.797], [2.481, 9.632, 3.166], [4.826, 4.423, 2.77], [0.914, 9.278, 9.636], [3.386, 7.087, 4.062], [0.805, 3.49, 0.227], [8.735, 3.83, 10.597], [7.357, 6.985, 6.617], [3.704, 0.799, 4.334], [1.168, 8.045, 1.202], [5.424, 1.196, 6.948], [4.842, 7.262, 7.39], [1.57, 0.349, 1.203], [6.782, 9.075, 0.962], [8.482, 0.17, 9.933], [8.104, 0.904, 6.494], [9.428, 5.2, 8.157], [2.891, 2.719, 2.062], [5.653, 7.873, 9.847], [7.7, 6.424, 0.682], [2.958, 1.623, 9.548], [7.04, 3.759, 6.699], [4.079, 8.065, 1.447], [6.293, 6.894, 2.7], [7.582, 4.086, 2.185], [8.752, 9.252, 5.607], [2.789, 7.086, 9.944], [9.444, 1.758, 4.114], [1.268, 0.941, 3.944], [6.763, 5.169, 9.25], [10.135, 7.063, 6.052], [2.444, 0.339, 6.911], [4.963, 5.625, 0.344], [0.808, 7.29, 3.676], [2.185, 3.033, 5.553], [0.832, 9.315, 5.529], [7.029, 1.528, 1.249], [1.256, 4.156, 8.093], [7.506, 5.314, 4.424], [6.404, 2.431, 9.361], [4.756, 5.539, 5.623], [8.904, 7.48, 3.441], [0.543, 7.004, 8.327]], "Ta": [[2.912, 0.857, 2.476], [8.285, 8.481, 7.423], [5.788, 7.358, 0.962], [0.943, 7.505, 10.23], [5.262, 4.127, 9.71], [10.25, 8.252, 4.533], [9.946, 0.844, 7.976], [8.604, 0.214, 4.667], [4.008, 8.129, 8.913], [3.507, 7.236, 5.984], [6.573, 5.446, 5.956], [6.964, 2.125, 7.537], [0.529, 2.658, 4.888], [2.424, 10.434, 5.256], [6.122, 3.036, 2.348], [2.559, 7.873, 2.561], [8.652, 5.617, 9.871], [1.698, 3.058, 9.568], [8.324, 1.856, 10.723], [3.531, 4.392, 1.404], [8.074, 5.993, 2.616], [0.154, 5.539, 7.086]], "Zn": [[0.812, 8.876, 7.561], [10.248, 3.534, 1.569], [3.912, 0.709, 8.106], [0.703, 5.455, 3.055], [7.395, 9.291, 9.98], [2.025, 10.788, 10.173], [6.316, 10.577, 1.991], [10.761, 0.465, 2.314], [3.174, 4.2, 6.643], [5.474, 0.871, 4.976]]}}, "structure_relaxed_by_dft": {"cubic_cell_side_angstrom": 10.765, "positions_angstrom": {"O": [[5.891, 2.554, 4.122], [10.697, 1.279, 6.388], [3.933, 9.826, 9.185], [9.769, 9.971, 3.472], [2.219, 5.839, 1.682], [6.924, 0.029, 3.92], [0.379, 1.472, 9.196], [3.846, 8.956, 5.38], [9.857, 9.672, 7.8], [0.659, 3.607, 3.273], [8.53, 7.625, 9.205], [3.192, 4.259, 9.864], [6.936, 9.454, 7.929], [9.524, 5.115, 2.408], [10.396, 6.219, 10.613], [10.415, 4.136, 5.77], [9.769, 1.624, 1.13], [1.996, 5.826, 6.209], [4.809, 4.151, 7.741], [2.742, 8.055, 7.357], [4.855, 3.097, 0.465], [8.726, 2.29, 8.536], [4.722, 0.865, 2.073], [2.557, 9.6, 3.134], [4.486, 4.397, 2.591], [1.051, 9.265, 9.467], [3.206, 6.969, 3.924], [1.167, 3.59, 0.399], [8.816, 3.835, 10.637], [7.409, 6.865, 6.741], [3.645, 0.796, 4.451], [1.14, 8.252, 1.091], [5.438, 1.224, 6.943], [4.926, 6.956, 7.219], [1.723, 0.328, 1.126], [6.694, 9.067, 0.964], [8.464, 0.209, 9.812], [8.13, 0.885, 6.566], [9.377, 5.232, 8.205], [2.782, 2.68, 2.107], [5.73, 7.743, 9.738], [7.631, 6.369, 0.785], [2.994, 1.658, 9.335], [7.178, 3.743, 6.648], [4.057, 8.064, 1.367], [6.104, 6.828, 2.727], [7.163, 4.062, 2.16], [8.702, 9.214, 5.607], [2.877, 7.092, 9.843], [9.407, 1.817, 4.169], [1.255, 0.944, 3.849], [6.821, 5.183, 9.223], [10.056, 6.978, 5.973], [2.382, 0.061, 6.973], [4.884, 5.602, 0.278], [0.699, 7.328, 3.468], [2.157, 2.891, 5.646], [0.838, 9.187, 5.416], [7.026, 1.588, 1.223], [1.156, 4.119, 8.071], [7.159, 5.353, 4.655], [6.426, 2.5, 9.363], [4.575, 5.374, 5.43], [8.702, 7.382, 3.472], [0.55, 7.013, 8.261]], "Ta": [[2.89, 0.883, 2.545], [8.287, 8.386, 7.43], [5.777, 7.296, 0.946], [1.024, 7.488, 10.105], [5.268, 4.177, 9.639], [10.082, 8.173, 4.448], [9.867, 0.812, 7.956], [8.593, 0.246, 4.693], [4.128, 8.02, 8.759], [3.452, 7.019, 5.812], [6.275, 5.42, 6.317], [6.985, 2.173, 7.547], [0.507, 2.637, 4.874], [2.473, 10.23, 5.233], [5.715, 2.934, 2.347], [2.496, 7.853, 2.409], [8.664, 5.678, 9.966], [1.646, 2.992, 9.462], [8.334, 1.899, 10.685], [3.229, 4.32, 1.144], [7.78, 5.784, 2.858], [0.082, 5.499, 7.038]], "Zn": [[0.951, 8.908, 7.462], [10.273, 3.49, 1.583], [3.939, 0.627, 7.971], [0.585, 5.502, 2.932], [7.405, 9.27, 9.948], [2.193, 10.69, 10.067], [6.356, 10.586, 1.999], [0.023, 0.347, 2.223], [3.285, 4.096, 6.468], [5.452, 0.941, 4.994]]}}, "run_times": ["melt and quench on the learned potential PET-MAD-S 1.6 (with VASP's single points, to correct its pressure), 6 runs (97 to 99 atoms): 3,902 to 11,885 s each on 4 vCPUs (AMD EPYC, Intel Xeon).", "r²SCAN+rVV10 relaxation in VASP, 6 runs (97 to 99 atoms): 878 to 3,043 s each on 16 vCPUs (AMD EPYC, Intel Xeon).", "r²SCAN response to a field in VASP, 4 runs (99 atoms): 1,173 to 2,442 s each on 16 vCPUs (AMD EPYC, Intel Xeon).", "r²SCAN+rVV10 force constants in VASP, 4 runs (99 atoms): 1,063 to 2,171 s each on 16 vCPUs (AMD EPYC, Intel Xeon).", "r²SCAN+rVV10 elastic constants in VASP, 6 runs (97 to 99 atoms): 1,846 to 2,845 s each on 16 vCPUs (AMD EPYC, Intel Xeon).", "HSE06 levels in VASP, 4 runs (99 atoms): 277 to 357 s each on 16 vCPUs (AMD EPYC).", "r²SCAN optical spectrum in VASP, 4 runs (99 atoms): 881 to 1,334 s each on 16 vCPUs (AMD EPYC, Intel Xeon)."]}